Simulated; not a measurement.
{"formula": "Y3ScMg", "space_group": "C2/m", "property": "orbital make-up of the electronic states", "method": {"name": "r²SCAN, with Löwdin's projections of the states", "program": "our DFT code", "known_error": "In our tests on 61 crystals, our DFT code and VASP agreed within 0.05 eV on a centre and 1 point on a share nine times in ten, but another choice of orbitals often changes a share by 10 to 60% of itself, and typically moves a centre by 0.1 eV, or by 0.3 for an early metal's d and 0.7 for a metal's p."}, "notes": ["Our DFT code projects the states on free atoms' orbitals, made orthogonal by Löwdin's method, and our own script averages over energy, so counts and shares are approximate.", "A shell's centre is the mean energy of the middle 80% of its filled states, over all its element's atoms, and its marks are the means around their 10% and 90% points. Its count includes its share of the bonds, so a formally empty shell has one too.", "Energies are from the Fermi level, and states are counted down to −17 eV. A shell may have gaps between its marks, so its centre is a mean and needn't be a level. Weight in a distant band can pull a mark far out, and the centre too.", "Densities of states are of both spins, and are converged to about 5%, except beside narrow peaks and in dips. Those at the Fermi level are averaged over about 0.1 eV, so beside a steep edge they take in its tail.", "The rest of the states lies in shells that aren't named, such as most elements' outer s, or in no orbital, as between the atoms. Most metals' empty p shells aren't projected on, so their neighbours' counts and shares take in part of that weight.", "The d shells of Y and Sc are wide enough to take in part of the neighbours' states, so their weight in the filled states and at the Fermi level can be too high.", "The remaining notes are on the crystal's structure and ground state.", "r²SCAN can give a metal moments that are too large, or that the real one lacks, and can choose the wrong order."], "values": {"filled_shells": {"Y 4d": {"electrons_per_atom": 2.2, "centre_eV": -1.02, "lower_mark_eV": -2.4, "upper_mark_eV": -0.3}, "Sc 3d": {"electrons_per_atom": 1.7, "centre_eV": -0.8, "lower_mark_eV": -1.9, "upper_mark_eV": -0.2}}, "states_at_the_fermi_level_per_eV_per_atom": 0.72, "mean_states_per_eV_per_atom_in_ranges_from_the_fermi_level": {"−1.5 to 0 eV": 1.06, "−0.3 to 0 eV": 0.81, "0 to 0.3 eV": 1.06, "0 to 1.5 eV": 1.35}, "shares_at_the_fermi_level_percent": {"Y 4d": 60, "Sc 3d": 21, "the rest": 19}, "states_at_the_fermi_level_per_eV_per_atom_of_its_element": {"Y 4d": 0.71, "Sc 3d": 0.75}}, "structure": {"cell": {"a": 12.807, "b": 3.549, "c": 14.023, "beta": 110.61}, "sites": [["Y", "4i", 0.0118, 0, 0.3833], ["Y", "4i", 0.1211, 0, 0.9773], ["Y", "4i", 0.3856, 0, 0.794], ["Sc", "4i", 0.2906, 0, 0.4214], ["Mg", "4i", 0.3316, 0, 0.2017]], "relaxed_in": "r²SCAN", "starting_structure": "a calculated one from the Alexandria database"}, "ground_state": {"method": "r²SCAN", "program": "our DFT code", "energy_above_hull_meV_per_atom": 60, "magnetic_order": "antiferromagnetic"}, "notes_on_the_results": {"notes": ["Within 1.5 eV of the Fermi level the density of states, per eV and atom and averaged over about 0.1 eV, is highest (1.69) at −0.55 eV. It stays above half of that from −1.18 to −0.18 eV. Within 1.5 eV of the Fermi level it is lowest (0.68) at −0.05 eV."]}, "run_times": {"this_property": ["Our DFT code, r²SCAN single point with density of states (20 atoms, 300 k-points, 1,083-point k-mesh for the density of states, spin-polarised): 29 min on 32 vCPUs (Intel Xeon)."]}}